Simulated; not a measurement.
{"formula": "VN", "space_group": "Fm-3m", "property": "the elastic constants, and the bulk, shear and Young's moduli", "method": {"name": "small strains, starting from the crystal as relaxed in PBE+D3", "program": "our DFT code", "run_in": "PBE+D3", "as_run": ["Our DFT code strained the relaxed crystal, in PBE+D3."], "in_general": "The cell is strained slightly along each independent direction, its atoms are relaxed, and the elastic constants are read from the stresses, in the ground state's own method and magnetic order. The moduli are Hill's means for a dense polycrystal at 0 K. They say how a perfect crystal gives at first, and nothing of when it yields or breaks. Our DFT code, VASP or ABINIT gives the forces and stresses, and our own scripts fit the constants to them. Outside our DFT code they also relax the atoms, and they correct VASP's stress for its cutoff."}, "notes": ["Our DFT code strained the relaxed crystal, in PBE+D3."], "structure": {"cell": {"a": 4.078}, "sites": [["V", "4a", 0, 0, 0], ["N", "4b", 0.5, 0.5, 0.5]], "relaxed_in": "PBE+D3", "starting_structure": "a measured one from the Crystallography Open Database"}, "values": {"bulk_modulus_in_GPa": 338, "shear_modulus_in_GPa": 169, "Young's_modulus_in_GPa": 434}, "notes_on_the_results": {"notes": ["Elastic constants in GPa (atoms relaxed under strains of about 2%): C₁₁ = 676, C₁₂ = 168, C₄₄ = 127.", "A polycrystal, by Hill's mean: bulk modulus 338 GPa, shear modulus 169 GPa, Young's modulus 434 GPa, Poisson's ratio 0.29."]}, "run_times": {"this_calculation": ["Our DFT code, PBE+D3 relaxation in a fixed cell for the elastic constants, 2 runs (2 atoms, 28×28×28 k-mesh, 1 step): 5 to 9 s each on 16 vCPUs (Intel Xeon)."]}}